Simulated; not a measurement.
{"formula": "C12H8AgN2O4", "space_group": "P2_1/c", "property": "refractive index and optical absorption", "method": {"name": "r²SCAN+rVV10 by independent particles, moved to HSE06's gap, without excitons, local fields, phonons or spin–orbit coupling", "program": "dft", "known_error": "We have no test on magnets, and in our tests on 54 other crystals with direct gaps over 1.2 eV, it missed the refractive index measured below the gap by 3% on average."}, "notes": ["The onsets share the error of HSE06's gap. We have no test on such magnets, and in our tests on 44 magnetic insulators of 3d metals HSE06 missed the measured gap by 0.7 eV on average.", "Coordinates of k are in the reciprocal axes of the conventional cell.", "The remaining notes are on the crystal's structure and ground state.", "Without a U, the gap in r²SCAN+rVV10 of a compound with moments on an open d shell can be several times too narrow.", "r²SCAN+rVV10 can choose the wrong magnetic order, or give one to a crystal that really has none."], "caution": "Some of these results are doubtful; see the notes after them.", "structure": {"cell": {"a": 4.938, "b": 7.664, "c": 14.468, "beta": 102.93}, "sites": [["Ag", "2a", 0, 0, 0], ["C", "4e", 0.1532, 0.1863, 0.8294], ["C", "4e", 0.1776, 0.1906, 0.1731], ["C", "4e", 0.2949, 0.2092, 0.2777], ["C", "4e", 0.3806, 0.6447, 0.0772], ["C", "4e", 0.4672, 0.2481, 0.9695], ["C", "4e", 0.4678, 0.6221, 0.1743], ["O", "4e", 0.0077, 0.7094, 0.8676], ["O", "4e", 0.2792, 0.0632, 0.134], ["N", "4e", 0.2372, 0.1657, 0.9231], ["H", "4e", 0.0356, 0.6205, 0.7057], ["H", "4e", 0.1965, 0.5811, 0.0366], ["H", "4e", 0.3539, 0.5389, 0.2127], ["H", "4e", 0.4707, 0.7274, 0.4547]], "relaxed_in": "r²SCAN+rVV10", "starting_structure": "a measured one from the Crystallography Open Database"}, "values": {"refractive_index_at_long_wavelengths": 1.89, "electronic_permittivity": 3.56, "refractive_index_at_589_nm": 2.11, "refractive_index_at_589_nm_by_polarisation": {"at 4° from a": 1.87, "along b": 1.93, "nearly perpendicular to the ab plane": 2.49}, "birefringence_at_long_wavelengths": 0.319, "birefringence_at_589_nm": 0.619, "abbe_number": null, "onset_of_direct_absorption_at_1_per_μm_eV": 2.3, "onset_above_band_gap_eV": 0.01, "onset_of_direct_absorption_at_10_per_μm_eV": 2.3, "direct_absorption_at_589_nm_per_μm": 0, "efficiency_of_an_ideal_solar_cell_0.5_μm_thick_by_direct_absorption_percent": 4.7}, "ground_state": {"method": "r²SCAN+rVV10", "program": "dft", "energy_above_hull_meV_per_atom": 279, "magnetic_order": "antiferromagnetic"}, "notes_on_the_results": {"notes": ["Every transition is moved up by 1.32 eV, which makes the least direct gap 2.30 eV, as in HSE06. That is also its band gap, to within 0.02 eV.", "The transition across r²SCAN+rVV10's least direct gap, at a point near k = (0.2, 0.21, −0.48), is weak: its Kane energy 2|p|²/m is 0.07 eV, as a mean over polarisations. No transition at that point up to 3.0 eV higher has a mean Kane energy of 1 eV. But absorption is strong just above that gap, so the transition across the least direct gap doesn't describe the edge.", "The polarisations' onsets lie close together: their spread, from where one reaches 1 per μm to where all do, is 0.01 eV.", "Up to 9 eV, the mean ε₂, smoothed, has 5 peaks, of which the lowest in energy and the most prominent are 0.28 at 3.4 eV, 1.9 at 4.1 eV, 5.0 at 6.3 eV and 1.9 at 8.6 eV.", "The mean index doesn't rise from 656 nm to 486, where it is 2.01 and 1.72, so it has no Abbe number.", "Sunlight (AM1.5G) offers 9.2 mA/cm² above the band gap of 2.29 eV, of which a film 500 nm thick on a mirror, with no reflection at its front, absorbs 2.6. With only the radiative loss of a perfect absorber with that gap, a film's efficiency would be 4.7%. That is as uncertain as the absorption near the edge.", "The shift exceeds the gap that it corrects, so the strength of the absorption near the edge is uncertain. Where that absorption is strong, the index is uncertain too, even at long wavelengths. In a magnet one shift for all transitions is crude, and those within an ion's own shell, which colour many such crystals, are missing. Local fields would lower the index and the absorption most for light polarised perpendicular to its layers. In our tests on four layered semiconductors, that index less the one within the layers was 0.2 to 0.6 too high, so a large birefringence may be half the real one, and a small one many times too small or of the wrong sign.", "The remaining notes are on the crystal's structure and ground state.", "Its volume ends 5% smaller than in the measured structure from which it began. The calculation leaves out thermal and zero-point expansion."]}, "run_times": {"this_property": ["HSE06 single point with band energies (54 atoms, 20 k-points, bands at 12 k-points, spin-polarised): 93 s on 32 vCPUs (AMD EPYC).", "r²SCAN+rVV10 single point with independent-particle optics, 2 runs (54 atoms, 72 k-points, spin-polarised): 1.8 min (1 k-point for the optics, 65 empty bands) and 61 min (130 empty bands) on 16 vCPUs (AMD EPYC).", "Together these used 17 vCPU-hours."]}}